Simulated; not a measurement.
{"formula": "LaZn2Si2", "space_group": "I4/mmm", "property": "optical response and colour of a metal", "method": {"name": "r²SCAN", "program": "dft", "known_error": "In our tests on 21 metals, its reflectance near 633 nm missed the measured one by 4 percentage points in the median, but by 19 to 28 in copper, TiN and AuAl₂, and in an earlier test by 38 in VN."}, "notes": ["The spectrum is that of independent particles, without local fields or spin–orbit coupling. The free electrons' damping isn't calculated, but taken as 0.1 eV. The transitions between bands are smeared by 0.1 eV, and their lifetimes, which would smooth peaks and dips, are left out.", "A reflectance is a flat surface's at normal incidence, and the colour is that of its mirror reflection in daylight. They and ε are means over polarisations. The film is free-standing and has that mean ε, and the sunlight is AM1.5G. The sphere is far smaller than the wavelength, and a value for a range is a mean over photon energy. The dip is the lowest clear local minimum from 390 to 750 nm, and its place is only rough.", "r²SCAN misplaces the f levels of La, so the transitions from or to them are unreliable.", "The lowest plasmon is taken as the first energy at which ε₁ rises through zero with an ε₂ under 2, or under 5 if that zero is sharp. The strongest peak of energy loss can lie far higher. Over 8 eV ε₁ often grazes zero, so the plasmon can be many eV wide, and another zero could have counted. Its energy hasn't been tested against measurement."], "caution": "The crystal's structure or ground state is in some doubt; see the notes after the results.", "values": {"unscreened_plasma_energy_of_free_electrons_eV": 5.29, "least_unscreened_plasma_energy_over_polarisations_eV": 4.13, "polarisation_of_plasmon_and_onset": "along c", "lowest_plasmon_eV": 14.37, "interband_onset_eV": null, "reflectance_percent": {"450 nm": 49, "550 nm": 51, "633 nm": 58, "650 nm": 59}, "permittivity_at_633_nm": {"ε1": -2.9, "ε2": 21}, "dip_in_reflectance": {"wavelength_nm": 490, "reflectance_percent": 48}, "interband_ε2": {"0.5 eV": 35, "0.75 eV": 34, "1 eV": 19, "1.25 eV": 21, "1.5 eV": 28, "2 eV": 20, "3 eV": 20, "5 eV": 7.3}, "plasmonic_quality_−ε1/ε2_at_633_nm": 0.13, "colour_CIELAB": {"L*": 78, "a*": 5, "b*": 3, "C*": 6}, "sunlight_absorbed_by_an_opaque_piece_percent": 41, "daylight_through_a_10_nm_film_percent": 25, "width_of_hyperbolic_range_eV": 0.0, "absorption_of_a_small_sphere_in_water_um2_per_um3": {"400 to 700 nm": 13, "700 to 1350 nm": 4.4}, "mean_interband_ε2_from_800_to_2500_nm": 27}, "structure": {"cell": {"a": 4.2, "c": 10.559}, "sites": [["La", "2a", 0, 0, 0], ["Zn", "4d", 0, 0.5, 0.25], ["Si", "4e", 0, 0, 0.3849]], "relaxed_in": "r²SCAN", "starting_structure": "a calculated one from the Alexandria database"}, "ground_state": {"method": "r²SCAN", "program": "dft", "energy_above_hull_meV_per_atom": 33, "magnetic_order": "none"}, "notes_on_the_results": {"notes": ["The free electrons' plasma energy is 5.29 eV (4.1 across c and 7.1 along c). The plasmon is given for light polarised along c, where the crystal conducts best. That polarisation's ε₁ first rises through zero at 2.48 eV, but with an ε₂ of 13 that is too damped to count as a plasmon. The lowest zero that is sharp, or has little loss, is the plasmon at 14.37 eV.", "Up to 8 eV, the mean ε₂ of the transitions between bands has local peaks of 39 at 0.6 eV, 29 at 1.6 eV, 21 at 3.3 eV and 7.9 at 5.7 eV. For light polarised along c, the ε₂ of the transitions between bands is already over 1 at 0.3 eV, the lowest energy that is looked at, so no onset is given. A clear window, in which it stays under 1 just above the plasmon, is looked for only where the plasmon lies under 5 eV.", "At 633 nm, depending on the polarisation, it reflects 57% across c and 61% along c, a contrast of 4 points.", "The absorption of a small sphere of it in water has no strong, clear peak between 0.5 and 5 eV, but rises to 68 μm² per μm³ by 5 eV. The sphere's plasmon needs ε₁ near −3.5 and a small ε₂.", "From 0.97 eV to 1.83 eV, ε₁ is negative for one polarisation and positive for another, and that is the widest of several such stretches. But to count as hyperbolic it has to be larger in size than ε₂ in both, and no such range is 0.05 eV wide. Within that stretch it comes nearest at 1.32 eV, where ε is 15 + 24i across c and −15 + 21i along c.", "The remaining notes are on the crystal's structure and ground state.", "Learned potentials relaxed some other structures of this formula and put them higher, and DFT didn't calculate them, so one may still be lower."]}, "run_times": {"this_property": ["r²SCAN single point with independent-particle optics (5 atoms, 600 k-points, 63 bands, k·p interpolation between the k-points): 32 s on 4 vCPUs (AMD EPYC)."]}}